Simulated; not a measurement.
{"formula": "TbSF", "space_group": "P4/nmm", "property": "point defect", "of": {"defect": "F vacancy"}, "method": {"name": "DD-RSH-CAM supercell at one k-point, with the atoms held where r²SCAN left them after a search in PBEsol, and corrected for its size", "program": "VASP 6.6.1, with our DFT code for the band gap and the permittivities, our DFT code for the step to the valence-band top, and pydefect 0.10.1 for the correction", "known_error": "Seven anion vacancies' levels were 0.2 eV from measured ones on average. Any check of this hybrid's levels against measurement, here or in the notes, used r²SCAN's step from the supercell's highest filled level to the valence-band top. None was repeated with the hybrid's own step, which is used here. That step is calculated in our DFT code, and is taken to be the same in VASP."}, "notes": ["Charges from +1 to −1 were calculated, in a supercell of 48 atoms whose images lie 10.2 Å apart. There, at one mean-value k-point, away from Γ, VASP relaxed five defect structures with PBEsol, and then, with r²SCAN, the best at each charge that the defect held. A relaxation stops, often at its first step in the second functional, once it is predicted to gain under 4 meV more in the first or 8 meV in the second, and that gain is counted. One that runs out of steps may have up to 50 meV left. The size correction (after Kumagai and Oba) uses a static permittivity of 13.9 to 15.7 by axis.", "In our tests on seven alkali halides, DD-RSH-CAM's gap was within 0.45 eV of the measured one in five, and 0.8 and 1.3 eV too wide in the two fluorides. So this gap may be too wide, and levels may lie nearer one edge or both than is given.", "The remaining notes are on the crystal's structure and ground state.", "Tb is calculated as trivalent, with its 4f electrons held in the core, so their moment and levels are left out. Its PAW file is pslibrary's, regenerated with an added f projector that was set by agreement with VASP.", "Tb's filled 4f level can really lie above the anions' bands, and narrow the gap greatly.", "The gap in r²SCAN is typically 20 to 30% too narrow, by our tests."], "caution": "Some of these results are doubtful; see the notes after them.", "values": {"host_band_gap_eV": 2.64, "stable_charges": [1, 0], "transition_levels": [{"charges": "+1/0", "above_valence_band_eV": null, "below_conduction_band_eV": null}]}, "structure": {"origin_choice": 2, "cell": {"a": 3.791, "c": 6.813}, "sites": [["Tb", "2c", 0.25, 0.25, 0.2265], ["S", "2c", 0.25, 0.25, 0.6459], ["F", "2a", 0.75, 0.25, 0]], "relaxed_in": "r²SCAN", "starting_structure": "a measured one from the Crystallography Open Database"}, "ground_state": {"method": "r²SCAN", "program": "our DFT code", "energy_above_hull_meV_per_atom": 0, "magnetic_order_without_4f_moments": "none"}, "notes_on_the_results": {"notes": ["VASP then ran DD-RSH-CAM on three of the defect's structures and on the perfect cell, with the atoms held. Those are the states that were stable in r²SCAN or might become so, and the hybrid hasn't tested any other charge. The valence-band top is the perfect cell's highest level, moved by DD-RSH-CAM's own step from its k-point to the true top, and the gap of 2.6 eV is DD-RSH-CAM's by our DFT code. The 4f electrons of Tb are held in the core, so any band edge, level or trapping that they would bring is left out. The step from the perfect cell's highest filled level to the valence-band top is 0.31 eV, by two DD-RSH-CAM runs in our DFT code on r²SCAN's structures: the perfect supercell at its one k-point, and the crystal's own cell on a k-mesh. Having only one k-point shifts that level, usually downwards through the exact exchange, and counting the step from it cancels that error. DD-RSH-CAM's share of exact exchange falls from 100% at short range to 19% at long range, which is the inverse of the crystal's electronic permittivity, and is half way between at 0.3 Å.", "A carrier that is widely spread in r²SCAN isn't shown to be localised in the hybrid. In so small a cell its exchange with itself and the size correction then make its level too deep, so that isn't settled.", "As the Fermi level rises through the gap, the defect's charge goes from +1 to 0. (+1/0) isn't settled, and came out 2.47 eV above the valence-band top and 0.17 eV below the conduction-band bottom. No negative state was found to be stable in the gap (though the crossing (0/−1) lies only 0.26 eV inside the conduction band).", "Counting from the valence-band top, the study from r²SCAN's energies, in HSE06's gap of 2.2 eV, has (+1/0) shallow, about 0.023 eV from the conduction-band bottom by a hydrogen-like model.", "At a charge of +1, its 4 nearest Tb (at first 2.44 Å away) move about 0.15 Å outwards, and its 4 nearest F (at first 2.68 Å away) move about 0.05 Å inwards. At a charge of 0, with one unpaired electron and 80% of the atoms' spin on four Tb, its 4 nearest Tb (at first 2.44 Å away) move about 0.05 Å outwards, and its 4 nearest F (at first 2.68 Å away) move by under 0.05 Å on average."]}, "run_times": {"this_property": ["Our DFT code, r²SCAN DFPT permittivity and Born charges with their ground state (6 atoms, 150 k-points, 600-point k-mesh for the field's response in a reduced basis, 1,568-point k-mesh for the sum of the electric susceptibility): 73 s on 4 vCPUs (AMD EPYC).", "Our DFT code, RPA@r²SCAN dielectric matrix at one q-point with its ground state (6 atoms, 4 k-points, 879 empty bands, 150 eV screening cutoff): 7 s on 4 vCPUs (AMD EPYC).", "Our DFT code, DD-RSH-CAM single point (6 atoms, 108 k-points): 20 s on 16 vCPUs (Intel Xeon).", "Our DFT code, r²SCAN single point (6 atoms, 100 k-points): 4 s on 4 vCPUs (AMD EPYC).", "Our DFT code, HSE06 single point (6 atoms, 108 k-points): 9 s on 16 vCPUs (AMD EPYC).", "Our DFT code, r²SCAN single point with band energies (6 atoms, 216 k-points, bands at 4 k-points): 4 s on 4 vCPUs (AMD EPYC).", "Our DFT code, r²SCAN DFPT Γ-point phonons, permittivity and Born charges with their ground state (6 atoms, 150 k-points, 600-point k-mesh for the field's response in a reduced basis, 1,568-point k-mesh for the sum of the electric susceptibility): 98 s on 4 vCPUs (AMD EPYC).", "pydefect, finite-size charge corrections, 7 runs: 2 to 3 s each on 4 vCPUs, summing to 15 s.", "Our DFT code, DD-RSH-CAM single point of the perfect supercell for the step to the valence-band top (48 atoms, 1 k-point): 48 s on 16 vCPUs (Intel Xeon).", "Our DFT code, DD-RSH-CAM single point with band edges for the step to the valence-band top (6 atoms, 196 k-points): 38 s on 16 vCPUs (Intel Xeon).", "Its runs, timed or not, include those on the perfect crystal, and the semilocal search for the defect's structures."]}}